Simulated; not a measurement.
{"formula": "MnB", "space_group": "Cmcm", "property": "plasma frequency and Fermi velocity", "method": {"name": "r²SCAN", "program": "The DFT code and BoltzTraP2 26.3.1", "known_error": "In our tests on 28 metals, its plasma frequencies missed the measured ones by 13% in the median and were mostly too high, most of all in the magnets Fe and FeSn, at 1.7 and 2.6 times the measured."}, "notes": ["BoltzTraP2 interpolated the bands from 2389 irreducible k-points. The sums over the Fermi surface are at 300 K, without spin–orbit coupling. The plasma frequency is Drude's, unscreened. All electrons are taken to have one mean free path λ, which isn't calculated. Correlations that make electrons heavier are left out.", "These are the figures of the magnetic order that is given, and can change much with that order.", "The remaining notes are on the crystal's structure and ground state.", "r²SCAN can give a metal moments that are too large, or that the real one lacks, and can choose the wrong order."], "structure": {"cell": {"a": 2.972, "b": 7.625, "c": 2.945}, "sites": [["Mn", "4c", 0, 0.1441, 0.25], ["B", "4c", 0, 0.4316, 0.25]], "relaxed_in": "r²SCAN", "starting_structure": "a calculated one from the Materials Cloud three-dimensional crystals database, as copied in the data set Massive Atomic Diversity"}, "values": {"plasma_frequency_eV": 3.62, "rms_fermi_velocity_1e5_m_per_s": 3.67, "resistivity_times_mean_free_path_1e-16_ohm_m2": 15.1, "lowest_plasma_frequency_eV": 3.13, "highest_plasma_frequency_eV": 3.88, "resistivity_times_mean_free_path_along_best_axis_1e-16_ohm_m2": 12.1, "resistivity_times_mean_free_path_along_worst_axis_1e-16_ohm_m2": 20.2, "spin_polarisation_of_current_percent": 25}, "ground_state": {"method": "r²SCAN", "program": "dft", "energy_above_hull_meV_per_atom": 11, "magnetic_order": "ferromagnetic"}, "notes_on_the_results": {"notes": ["The plasma frequency is 3.88 eV along c, 3.81 along a and 3.13 along b, with a root mean square of 3.62.", "The resistivity times λ is 12.1 × 10⁻¹⁶ Ω m² along c, 15.0 along a and 20.2 along b, with a harmonic mean of 15.1.", "The mean plasma frequency is 2.86 eV for the majority spin and 2.22 eV for the minority spin, which add in squares. In these sums the two spins have 0.17 and 0.14 states per eV and atom, with root-mean-square velocities of 3.96 and 3.31 × 10⁵ m/s. With one relaxation time, the current's spin polarisation is 25%, in favour of the majority spin.", "The remaining notes are on the crystal's structure and ground state.", "The crystal lies 11 meV per atom above another structure of this formula, a measured one (COD 4003013) in space group Pnma."]}, "run_times": {"this_property": ["r²SCAN single point with band energies, 6 runs (4 atoms, 6,336 k-points, spin-polarised): from 14 s (bands at 320 k-points) to 48 s (bands at 1,195 k-points) on 16 vCPUs, summing to 2.7 min.", "BoltzTraP2, band interpolation and Boltzmann transport, 3 runs (4 atoms, 7 bands): from 7 s (347 irreducible k-points) to 28 s (2,389 irreducible k-points) on 4 vCPUs (AMD EPYC), summing to 44 s.", "Together these used 46 vCPU-minutes."]}}